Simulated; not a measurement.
{"property": "XPS core-level shifts at a defect", "host": "β-Si₃N₄", "formula": "Si3N4", "space_group": "P6_3/m", "defect": "C on a site of N next to Ge on a site of Si", "symbol": "C_N–Ge_Si(+1)", "charge": 1, "series": ["Core-level shifts of Ge in β-Si₃N₄", "Core-level shifts of C in β-Si₃N₄", "Core-level shifts of the host's atoms around a guest on a site of N next to Ge on a site of Si in β-Si₃N₄"], "method": "Every value is calculated by DFT, and not measured, in the plane-wave PAW program VASP 6.6.1. The cell has 168 sites, on a lattice from r²SCAN in our DFT code, with one mean-value k-point, a cutoff of 410 eV, a finer grid for the density than usual and the PAW files C, Ge_d_GW, N and Si_GW. The start is the lowest state of this charge in an earlier search of many sites, shapes and spins, in r²SCAN and HSE06. Its relaxation is in the meta-GGA r²SCAN, as a closed shell. That state's bonds, charges and core levels are used to choose at most three atoms, within 5.5 Å of the defect. On that structure, r²SCAN, the screened hybrid HSE06 and the GGA PBEsol give each one's binding energy as the difference of two total energies (ΔSCF), without and with a whole core hole. Its electron leaves the cell, the valence electrons relax, and the atoms and the other core electrons are held. The hole has no spin, and there is no spin–orbit coupling. Such an energy holds a constant of the PAW file, so only its shift is given, from a reference in the same supercell. Our own code aligns each cell with the perfect one by its far atoms' core levels, and takes out the potential of a charged defect's images, as Kumagai and Oba's point charges (Phys. Rev. B 89, 195205) in the crystal's calculated static permittivity. Bader charges are from critic2, with the smooth valence density summed in the whole density's basins, so they can differ from all-electron ones. The warm-ups start from neutral atoms' density, which in a charged cell draws a harmless warning from VASP's mixer (BRMIX).", "definitions": "A positive shift is to a higher binding energy. It's that between two peaks of one sample, with one Fermi level, in the limit of few defects. A defect that moves the Fermi level also moves all the peaks together, which isn't counted. A charged defect's own potential is counted, with no screening by free carriers or by a nearby defect of the other sign. The initial-state part is from the Kohn–Sham core level in the ground state, and the screening part is the rest, which is negative where the electrons screen the hole better than at the reference. The final state is the one that an SCF with a closed shell reached, and there are no satellites, widths or intensities. Few atoms lie beside a dilute defect, so a shift doesn't show that its peak could be seen. A small v is a vacancy.", "lab_check": "This method missed its lab check, whose mark was a mean miss of 25%. On 36 shifts of a host's atom with one or two known bonds changed, r²SCAN's mean miss was 0.63 eV, or 56% of the measured shifts' mean size (59% in HSE06 and 52% in PBEsol). Of the 34 that were measured at 0.3 eV or more, it gave 33 the right sign and 1 almost no shift, but it gave the smaller shift of Si–H in silicon the wrong sign. All are lines of O, C, Si, Ge or As, so no metal's line was checked, and none was measured at a lone defect in a bulk crystal. They are of the same bond at a surface, at an interface or in a film, where its strain, screening and charge differ. Our shift was too large in 13 of the 14 where our defect was charged (mostly O–H), and too small in 15 of the 22 where it was neutral. On 6 shifts between two forms of a guest, mostly in heavily doped or implanted samples, r²SCAN's mean miss was 2.55 eV (89%), with every sign right. Most of that miss is from two shifts in SiO₂ between forms of opposite charge, which it made about 2.5 times too large.", "known_error": "In our tests in r²SCAN, a cell about twice as large moved 35 shifts at 16 charged defects by a mean 0.02 eV (1.5% of their mean size) and at most 0.08, and 12 shifts at 6 neutral ones by a mean 0.04 eV (6%) and at most 0.15, at a deep defect in silicon. A cutoff of 600 eV with harder PAW files for the light elements moved 20 shifts by a mean 0.01 eV (0.7%). Like atoms' core levels in the perfect cells differ by up to 0.04 eV, and mostly by under 0.01, so a shift of under 0.1 eV means little. Searching 61 defects again, with three times the random moves, found a lower state at 7 of their 183 stable charges (4%).", "lines": [{"line": "Ge 2p", "atom": "Ge1", "which": "the defect's own Ge", "neighbours_in_r²SCAN": "3 N at 1.82 to 1.83 Å and 1 C at 1.95 Å", "Bader_charge_in_r²SCAN_e": 2.02, "against": "the line of Ge_Si(0) in the same crystal", "shift_eV": {"r²SCAN": 0.27, "HSE06": 0.29, "PBEsol": 0.28}, "agreement_between_methods": "The three methods agree on the sign. They span 0.02 eV, or 7% of their mean size.", "parts_in_r²SCAN_eV": {"initial_state": 0.4, "screening": -0.13}, "alignment_and_images_included_in_r²SCAN_eV": 0.43, "reference_sites_in_r²SCAN": [{"neighbours": "4 N at 1.82 Å", "Bader_charge_e": 2.19}]}, {"line": "C 1s", "atom": "C2", "which": "the defect's own C", "neighbours_in_r²SCAN": "1 N at 1.69 Å, 2 Si at 1.89 to 1.90 Å and 1 Ge at 1.95 Å", "Bader_charge_in_r²SCAN_e": -1.5, "against": "the line of C_Si(0) in the same crystal", "shift_eV": {"r²SCAN": -4.33, "HSE06": -4.36, "PBEsol": -4.07}, "agreement_between_methods": "The three methods agree on the sign. They span 0.29 eV, or 7% of their mean size.", "parts_in_r²SCAN_eV": {"initial_state": -3.89, "screening": -0.44}, "alignment_and_images_included_in_r²SCAN_eV": 0.5, "reference_sites_in_r²SCAN": [{"neighbours": "4 N at 1.52 to 1.54 Å", "Bader_charge_e": 1.19}]}, {"line": "N 1s", "atom": "N5", "which": "the N whose bonds the defect changes most, or one of several such, which is on or near a site of its own, 1.8 Å from the nearest part of the defect", "neighbours_in_r²SCAN": "2 Si at 1.72 to 1.73 Å and 1 Ge at 1.82 Å", "Bader_charge_in_r²SCAN_e": -2.08, "against": "the line of N on the same kind of site in the perfect crystal", "shift_eV": {"r²SCAN": 0.48, "HSE06": 0.5, "PBEsol": 0.49}, "shift_from_the_mean_line_of_all_its_sites_eV": {"r²SCAN": 0.58, "HSE06": 0.6, "PBEsol": 0.59}, "agreement_between_methods": "The three methods agree on the sign. They span 0.02 eV, or 4% of their mean size.", "parts_in_r²SCAN_eV": {"initial_state": 0.69, "screening": -0.21}, "alignment_and_images_included_in_r²SCAN_eV": 0.41, "reference_sites_in_r²SCAN": [{"is_this_atom's": true, "share": 0.75, "neighbours": "3 Si at 1.73 to 1.74 Å", "Bader_charge_e": -2.33, "shift_from_the_mean_eV": 0.1}, {"share": 0.25, "neighbours": "3 Si at 1.73 Å", "Bader_charge_e": -2.33, "shift_from_the_mean_eV": -0.3}]}], "structure_in_r²SCAN": {"shape": "One Ge lies on a 4-fold site of Si, with 3 N at 1.82 to 1.83 Å and 1 C at 1.95 Å. One C lies 0.65 Å from a 3-fold site of N, with 1 N at 1.69 Å, 2 Si at 1.89 to 1.90 Å and 1 Ge at 1.95 Å. Those two atoms are 1.95 Å apart. The site of N that holds C is of kind 2 of 2, which has 3 Si at 1.73 Å in the perfect crystal.", "largest_force_eV_per_Å": 0.02, "triplet_above_the_closed_shell_at_this_structure_and_k_point_eV": 3.9, "nearest_and_most_shifted_atoms": {"columns": "atom, x, y and z (Å from the defect's middle), Bader charge (e), and initial-state shift (eV; C 1s, Ge 2p, N 1s and Si 2p) from its own site in the perfect crystal, or for one of the defect's own atoms from its reference", "rows": ["Ge1 -0.738 0.559 -0.301 +2.02 +0.40", "C2 0.738 -0.559 0.302 -1.50 -3.89", "N3 0.689 -0.522 1.991 -1.87 +3.34", "N4 -0.861 1.601 1.185 -2.11 +0.44", "N5 -0.727 1.520 -1.849 -2.08 +0.69", "N6 -2.198 -0.537 -0.350 -2.12 +0.39", "Si7 2.370 0.215 -0.271 +3.04 +0.40", "Si8 0.484 -2.349 -0.271 +3.04 +0.40", "N9 3.270 -0.204 1.128 -2.33 +0.38", "N10 -0.353 -2.898 1.124 -2.33 +0.39", "Si11 -0.788 0.577 2.519 +3.08 +0.90", "Si12 0.466 -2.331 2.502 +3.08 +0.95", "Si13 2.359 0.210 2.503 +3.08 +0.95", "N14 2.076 -2.997 -0.344 -2.34 +0.39", "N15 2.093 1.919 -0.345 -2.33 +0.49", "Si16 -0.723 0.528 -3.255 +3.11 +0.40", "N17 0.670 -0.510 -3.127 -2.33 +0.73", "N18 3.080 -0.299 3.977 -2.33 +0.73", "N19 -0.715 1.459 3.992 -2.32 +0.72", "N20 -0.338 -2.705 3.977 -2.33 +0.74"]}, "references": {"C_Si(0)": "One C lies on a 4-fold site of Si, with 4 N at 1.52 to 1.54 Å.", "Ge_Si(0)": "One Ge lies on a 4-fold site of Si, with 4 N at 1.82 Å."}, "primitive_cell_Å": ["0.0000 0.0000 -2.9061", "3.8027 -6.5865 0.0000", "-7.6055 0.0000 0.0000"], "supercell_matrix": [[0, 2, 1], [0, 1, -1], [-4, -1, 0]], "nearest_image_Å": 13.2}, "run_times": ["r²SCAN relaxation in VASP, with core levels and a triplet's single point, 3 runs (168 atoms): 635 to 1,164 s each on 16 vCPUs (AMD EPYC, Intel Xeon).", "r²SCAN relaxation of the perfect cell in VASP, with core levels (168 atoms): 312 s on 16 vCPUs (AMD EPYC).", "r²SCAN single point in VASP, and its Bader charges in critic2, 4 runs (168 atoms): 322 to 428 s each on 16 vCPUs (AMD EPYC).", "r²SCAN single points without a core hole and with each, in VASP, from a semilocal warm-up, 4 runs (168 atoms): 261 to 1,059 s each on 16 vCPUs (AMD EPYC, Intel Xeon).", "HSE06 single point without a core hole, in VASP, from a semilocal warm-up, 4 runs (168 atoms): 697 to 963 s each on 16 vCPUs (AMD EPYC, Intel Xeon).", "HSE06 single point with a core hole, in VASP, from a semilocal warm-up, 7 runs (168 atoms): 567 to 1,358 s each on 16 vCPUs (AMD EPYC, Intel Xeon).", "PBEsol single points without a core hole and with each, in VASP, from a semilocal warm-up, 4 runs (168 atoms): 326 to 427 s each on 16 vCPUs (AMD EPYC).", "PBEsol single point without a core hole, in VASP, from a semilocal warm-up (168 atoms): 283 s on 16 vCPUs (AMD EPYC)."]}